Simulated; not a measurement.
{"formula": "ZnNiFe4O8", "space_group": "R3m", "property": "surface energy and band edges", "of": {"face": "(1 0 -1 1)", "terminations": ["half a plane of Fe, with Zn at 0.57 Å beneath it as cut", "half a plane of Fe, with Fe at 0.62 Å and 3 O at 1.26 Å beneath it as cut"]}, "method": {"name": "r²SCAN+U (U = 2.4 eV on Ni and 2.5 eV on Fe) on a slab, with HSE06 for the band edges that are marked so", "program": "dft"}, "notes": ["The cut leaves half of one plane on each side, and a face that ends in a whole plane can have very different values.", "The cut breaks 13.1 Fe–O (1.90 to 2.07 Å) and 3.3 Zn–O (1.95 Å) bonds per nm², for the two new faces together.", "The slab's two sides differ, so its energy and stress are their means, and any pair of numbers is in the order of the terminations.", "With a U, the d or f electrons at a face may have several states, and no other was sought.", "The slab is bare and stoichiometric. A learned potential (PET-OMat) chose its cut and starting positions, from which r²SCAN+U relaxed it, with its middle held.", "The remaining notes are on the crystal's structure and ground state.", "In our tests on oxides, the gap in r²SCAN with a U missed measured ones by 0.5 eV on average, and was about as often too wide as too narrow.", "r²SCAN+U can choose the wrong magnetic order, or give one to a crystal that really has none."], "caution": "Some of these results are doubtful; see the notes after them.", "structure": {"cell": {"a": 5.959, "c": 14.468}, "sites": [["Zn", "3a", 0, 0, 0], ["Ni", "3a", 0, 0, 0.3774], ["Fe", "3a", 0, 0, 0.7553], ["Fe", "9b", 0.1647, 0.8353, 0.2118], ["O", "3a", 0, 0, 0.136], ["O", "3a", 0, 0, 0.6224], ["O", "9b", 0.1596, 0.8404, 0.4655], ["O", "9b", 0.1783, 0.8217, 0.9555]], "relaxed_in": "r²SCAN+U (U = 2.4 eV on Ni and 2.5 eV on Fe)", "starting_structure": "a calculated one from the Materials Project", "slab": {"atoms": 140, "thickness_A": 24.3, "surface_cell": {"a": 5.92, "b": 10.3, "gamma": 90.4}}}, "values": {"mean_surface_energy_J_per_m2": null, "ionisation_energy_eV": null, "electron_affinity_eV": null}, "ground_state": {"method": "r²SCAN+U", "program": "dft", "energy_above_hull_meV_per_atom": 8, "magnetic_order": "ferrimagnetic"}, "notes_on_the_results": {"notes": ["Those differ slightly, which adds to the error of any difference between the runs, and can by itself fail a check.", "The slab, or the cell that it's set against, may not have kept the crystal's state of spins and orbitals, since the slab has under a quarter of that cell's gap. So its figures are unreliable, and none is given as a value."], "on_the_method": {"known_error": "None applies, since it gives no value."}}, "run_times": {"this_property": ["The learned potential PET-OMat, first guess at the structure, which DFT may not use (14 atoms): 8 s on 4 vCPUs (AMD EPYC).", "The learned potential PET-OMat, screening and relaxations of candidate slabs, 3 runs (at most 96 atoms): from 1.8 min (1 face) to 5.3 min (13 faces) on 16 vCPUs (AMD EPYC), summing to 11 min.", "r²SCAN+U single point, 25 runs (spin-polarised): from 24 s (28 atoms, 40 k-points) to 21 min (84 atoms, 60 k-points, cell with vacuum) on 16 vCPUs (Intel Xeon), summing to 3.0 h.", "r²SCAN+U single point, 3 runs (14 atoms, spin-polarised): from 46 s (80 k-points) to 61 s (96 k-points) on 4 vCPUs (Intel Xeon), summing to 2.6 min.", "r²SCAN+U single point, 6 runs (140 atoms, spin-polarised, cell with vacuum): from 30 min to 71 min (both of those: 49 k-points) on 32 vCPUs (Intel Xeon), summing to 4.7 h.", "r²SCAN+U relaxation in a fixed cell, 5 runs (spin-polarised, cell with vacuum): from 96 s (84 atoms, 4 k-points, 5 steps) to 38 min (140 atoms, 9 k-points, 6 steps) on 16 vCPUs, summing to 69 min.", "r²SCAN+U relaxation in a fixed cell, 3 runs (140 atoms, spin-polarised, cell with vacuum): from 24 min (25 k-points, 3 steps) to 32 min (28 k-points, 8 steps) on 32 vCPUs (Intel Xeon), summing to 80 min.", "r²SCAN+U single point with band energies (140 atoms, 49 k-points, bands at 20 k-points, spin-polarised, cell with vacuum): 41 min on 32 vCPUs (Intel Xeon).", "r²SCAN+U single point with band energies (14 atoms, 4×4×4 k-mesh, bands at 1 k-point, spin-polarised): 20 s on 4 vCPUs (Intel Xeon).", "HSE06 single point with band energies (14 atoms, 4×4×4 k-mesh, bands at 2 k-points, spin-polarised): 89 s on 16 vCPUs (Intel Xeon).", "HSE06 single point (84 atoms, 9 k-points, spin-polarised, cell with vacuum): 39 min on 16 vCPUs (Intel Xeon).", "HSE06 single point, 2 runs (84 atoms, 8 k-points, spin-polarised, cell with vacuum): 16 to 17 min each on 32 vCPUs (Intel Xeon).", "r²SCAN+U relaxation in a fixed cell (84 atoms, 6 k-points, spin-polarised, cell with vacuum, 7 steps): 54 min on 16 vCPUs (Intel Xeon).", "Together these used 328 vCPU-hours.", "These runs were for 6 cuts of its faces together."]}}